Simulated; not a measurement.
{"formula": "FePt2", "space_group": "Cmcm", "property": "magnetocrystalline anisotropy and orbital moments", "method": {"name": "r²SCAN with spin–orbit coupling, in the projected form, by second variation, summed by tetrahedra", "program": "dft", "known_error": "On 20 ferromagnetic metals in our tests, given their measured structures and orders, it had the measured easy direction for 16 and the anisotropy constant within a factor of two for 10, but another order can reverse its sign. r²SCAN has no unique form for spins that can tilt. On 60 random magnets with small cells, in the DFT code but with smearing, older PAW data and coarser k-meshes, the spin–orbit part in its multicollinear form, which we trust less, differed from the projected form's by a median of 21%, and had the other sign for 6. In the projected form, second variation came within 10% of self-consistent runs for 56 of the 58 of those that had both."}, "notes": ["The anisotropy is for 0 K, and includes the dipolar energy. We haven't tested the orbital moments against measurements.", "An element's sites are numbered as they come in the structure.", "The remaining notes are on the crystal's structure and ground state.", "r²SCAN puts the magnetic metals Cr, Fe and Co too low in energy beside many of their compounds, so one that has been made can seem unstable, most of all where that element is among its competing phases.", "r²SCAN can give a metal moments that are too large, or that the real one lacks, and can choose the wrong order."], "caution": "Some of these results are doubtful; see the notes after them.", "structure": {"cell": {"a": 3.81, "b": 11.589, "c": 3.928}, "sites": [["Fe", "4c", 0, 0.0856, 0.25], ["Pt", "4c", 0, 0.4216, 0.25], ["Pt", "4c", 0, 0.746, 0.25]], "relaxed_in": "r²SCAN", "starting_structure": "a calculated one from the Alexandria database"}, "values": {"anisotropy_constant_MJ_per_m3": 0.039, "anisotropy_energy_meV_per_magnetic_atom": 0.01, "easy_axis": "b", "hard_axis": "c", "direction_is_clear_of_the_k_point_error": false, "spin_magnetisation_T": 1.06, "orbital_moments_μB": {"spins along b": {"Fe": 0.068, "Pt1": 0.069, "Pt2": 0.072}, "spins along a": {"Fe": 0.07, "Pt1": 0.065, "Pt2": 0.066}}}, "ground_state": {"method": "r²SCAN", "program": "dft", "energy_above_hull_meV_per_atom": 16, "magnetic_order": "ferromagnetic"}, "notes_on_the_results": {"notes": ["Spin–orbit coupling is added to the collinear state by second variation. In r²SCAN the spin moments within atomic spheres are Fe 3.38, Pt1 0.36, Pt2 0.35 μB. The magnetic atoms are taken to be those of Fe.", "The easiest direction comes out as b. Spins along a cost 0.0105 meV per magnetic atom more, and along c, the hardest, 0.3455. The barrier between the first two is K = 0.039 MJ/m³, to within about 0.127 from the k-points and how they are summed. K is too near its error, so which direction is easier isn't settled.", "In meV per magnetic atom, the energy along a less that along b is made of −0.0006 from spin–orbit coupling in second variation with smearing, +0.0023 from removing the smearing and +0.0088 from the dipolar fields between the atoms (without a sample's shape). Half the change in each element's spin–orbit energy is Fe +0.0571, Pt +0.0048. That splits what two elements cause together equally between them, and would add up to the first part if second order were exact. Here the shares add up to +0.0619, which is far from it, so they are at best a rough guide to which element causes the anisotropy.", "Orbital moments are means over a site's atoms, projected on orthogonalised (Löwdin) atomic orbitals, in second variation, and positive where parallel to the atom's spin.", "The anisotropy field 2|K|/M would be 0.091 T and the hardness 0.21, but no field, magnetic hardness or energy product is given as a value, since K's sign isn't settled.", "The elements' parts add up to far more than the first part, as second order isn't enough, so second variation may be far off a self-consistent result.", "The dipolar part is summed over the spin density of the run without spin–orbit coupling. It leaves out each atom's field on itself, taking an atom to be all the points that lie nearest to it. With touching spheres as the atoms, it would be +0.0078 meV per magnetic atom, in place of +0.0088.", "In its projected form, r²SCAN sees the spin density only along the direction that is being tested, so a tilt of the spins away from that direction has no exchange field.", "By the DFT code's own check, second variation's spin–orbit part may be off even in sign, through terms of higher order in the coupling or too coarse a k-mesh.", "The finest k-mesh has 15,552 points. The directions' energies are summed on it by tetrahedra, which have no smearing but converge more slowly with the k-mesh. The density, the spin and orbital moments and the elements' shares have a Gaussian smearing of 0.1 eV. The PAW data and the cutoff, of 627 eV, are the defaults of the DFT code.", "The remaining notes are on the crystal's structure and ground state.", "Another structure of this formula, one from Alexandria in space group I4/mmm, lies 13 meV per atom below the crystal."]}, "run_times": {"this_property": ["r²SCAN single point (6 atoms, 576 k-points, spin-polarised): 38 s on 4 vCPUs (Intel Xeon).", "NumPy and SciPy, dipolar sum over the spin density: 4 s on 4 vCPUs (Intel Xeon).", "r²SCAN single point with force-theorem magnetic anisotropy, continued from the converged state, 2 runs (6 atoms, 576 k-points, spin-polarised): 4.4 min (4,608-point k-mesh for the non-self-consistent bands) and 11 min (15,552-point k-mesh for the non-self-consistent bands) on 4 vCPUs (Intel Xeon).", "Together these used 66 vCPU-minutes."]}}